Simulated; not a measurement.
{"formula": "Y2Pd2O5", "space_group": "P4_2/m", "property": "band gap under pressure", "method": {"name": "r²SCAN, from cells of slightly less and more volume with the shape and atoms relaxed, at 0 K", "program": "dft", "known_error": "In our tests of r²SCAN on nine mostly stiff crystals without moments, the gap's dE/d ln V was on average 1.0 eV from the measured one and its dE/dP 7 meV per GPa, though a soft crystal's error per GPa can be many times that."}, "notes": ["The remaining notes are on the crystal's structure and ground state.", "In our tests on compounds of Rh, Ir, Pd, Pt or Au with oxygen or a halogen, the gap in r²SCAN was typically 30 to 50% narrower than HSE06's, which may itself be too wide."], "structure": {"cell": {"a": 6.405, "c": 5.465}, "sites": [["Y", "4j", 0.1028, 0.2557, 0], ["Pd", "4j", 0.4046, 0.703, 0], ["O", "2e", 0, 0, 0.25], ["O", "8k", 0.1891, 0.6064, 0.2415]], "relaxed_in": "r²SCAN", "starting_structure": "a guess, made by putting other elements into another crystal's structure, and relaxing or resizing it with learned potentials"}, "values": {"gap_slope_with_pressure_meV_per_GPa": 10.4, "gap_slope_with_log_volume_eV": -1.62, "least_direct_gap_slope_with_log_volume_eV": -1.79, "hydrostatic_bulk_modulus_GPa": 156}, "ground_state": {"method": "r²SCAN", "program": "dft", "energy_above_hull_meV_per_atom": 3, "band_gap_eV": 1.56, "magnetic_order": "none"}, "notes_on_the_results": {"notes": ["With 2% less and more volume (steps of 0.02 in ln V), and the shape and atoms relaxed, the pressure changes by +3.28 and −2.94 GPa, which is a bulk modulus of 156 GPa. Each 1% of volume changes a by 0.40% and c by 0.21%.", "The r²SCAN gap changes by +33 meV when squeezed and by −32 meV when stretched, so dE/d ln V is −1.62 eV and dE/dP is 10.4 meV per GPa.", "The least direct gap changes by +36 meV when squeezed and by −36 meV when stretched, so its dE/d ln V is −1.79 eV and its dE/dP is 11.5 meV per GPa."]}, "run_times": {"this_property": ["r²SCAN relaxation in a fixed cell, 5 runs (18 atoms, 160 k-points): from 9 s (2 steps) to 16 s (4 steps) on 16 vCPUs (AMD EPYC), summing to 65 s.", "r²SCAN single point with band energies, 3 runs (18 atoms, 48 k-points, bands at 30 k-points): 12 to 13 s each on 4 vCPUs (AMD EPYC), summing to 37 s.", "Together these used 20 vCPU-minutes."]}}